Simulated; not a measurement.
{"formula": "MgBeH4", "space_group": "I4_1/amd", "property": "Bader charges", "method": {"name": "r²SCAN, with Bader's analysis of the density", "program": "our DFT code", "known_error": "In our tests on over 100 crystals, our DFT code's and VASP's mean charges of an element differed by 0.01 e in the median, and by about 0.3 e at most, in perchlorates, where our DFT code's match a calculation with all the electrons."}, "notes": ["A Bader charge is not an oxidation state: in a salt it's usually smaller, and in an alloy it also counts how the atoms share the space.", "Our own script averages the atoms' charges, and gives any maximum of the density on a bond between two like atoms of a non-metal or metalloid to those atoms.", "The remaining notes are on the crystal's structure and ground state.", "The gap in r²SCAN is typically 20 to 30% too narrow, by our tests."], "caution": "The crystal's structure or ground state is in some doubt; see the notes after the results.", "values": {"mean_charges_e": {"Mg": 1.72, "Be": 1.64, "H": -0.84}, "mean_basin_volumes_Å3": {"Mg": 5.5, "Be": 2.0, "H": 10.4}}, "structure": {"origin_choice": 2, "cell": {"a": 6.111, "c": 5.27}, "sites": [["Mg", "4a", 0, 0.75, 0.125], ["Be", "4b", 0, 0.25, 0.375], ["H", "16h", 0, 0.0688, 0.2033]], "relaxed_in": "r²SCAN", "starting_structure": "a calculated one from the Alexandria database"}, "ground_state": {"method": "r²SCAN", "program": "our DFT code", "energy_above_hull_meV_per_atom": 7, "magnetic_order": "none"}, "notes_on_the_results": {"notes": ["The remaining notes are on the crystal's structure and ground state.", "The crystal lies 7 meV per atom above another structure of this formula, one from our own calculations in space group Pnma."]}, "run_times": {"this_property": ["Our DFT code, r²SCAN single point with Bader charges (12 atoms, 360 k-points): 8 s on 4 vCPUs (Intel Xeon)."]}}